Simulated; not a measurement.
{"formula": "RbBaPdF6", "space_group": "Imma", "property": "Bader charges", "method": {"name": "r²SCAN, with Bader's analysis of the density", "program": "our DFT code", "known_error": "In our tests on over 100 crystals, our DFT code's and VASP's mean charges of an element differed by 0.01 e in the median, and by about 0.3 e at most, in perchlorates, where our DFT code's match a calculation with all the electrons."}, "notes": ["Sites are numbered by element in the order of the structure's list, and are given only where an element's atoms differ by 0.05 e or more.", "A Bader charge is not an oxidation state: in a salt it's usually smaller, and in an alloy it also counts how the atoms share the space.", "Our own script averages the atoms' charges, and gives any maximum of the density on a bond between two like atoms of a non-metal or metalloid to those atoms.", "The remaining notes are on the crystal's structure and ground state.", "r²SCAN can choose the wrong magnetic order, or give one to a crystal that really has none."], "caution": "The crystal's structure or ground state is in some doubt; see the notes after the results.", "values": {"mean_charges_e": {"Rb": 0.93, "Ba": 1.73, "Pd": 1.59, "F": -0.71}, "charges_of_unlike_sites_e": {"F1": -0.71, "F2": -0.86, "F3": -0.67}, "mean_basin_volumes_Å3": {"Rb": 28.7, "Ba": 24.8, "Pd": 12.4, "F": 16.6}}, "structure": {"cell": {"a": 8.176, "b": 8.374, "c": 10.054}, "sites": [["Rb", "4e", 0, 0.25, 0.5823], ["Ba", "4a", 0, 0, 0], ["Pd", "4c", 0.25, 0.25, 0.25], ["F", "4e", 0, 0.25, 0.1788], ["F", "4e", 0, 0.25, 0.8584], ["F", "16j", 0.2095, 0.0855, 0.3842]], "relaxed_in": "r²SCAN", "starting_structure": "a calculated one from the Alexandria database"}, "ground_state": {"method": "r²SCAN", "program": "our DFT code", "energy_above_hull_meV_per_atom": 45, "magnetic_order": "antiferromagnetic"}, "notes_on_the_results": {"notes": ["The basins leave out 4% of the cell, where the density is under 0.001 electrons per bohr³.", "The remaining notes are on the crystal's structure and ground state.", "Without a U, the gap in r²SCAN of a compound with moments on an open d shell can be several times too narrow."]}, "run_times": {"this_property": ["Our DFT code, r²SCAN single point with Bader charges (18 atoms, 5×5×5 k-mesh, spin-polarised): 36 s on 16 vCPUs (Intel Xeon)."]}}